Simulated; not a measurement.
{"material": "amorphous Tm₀.₈Al₀.₂O₁.₀₉N₀.₂₇ on GaN", "family": "amorphous insulators on GaN and silicon carbide", "design": {"channel": "GaN", "host": "Tm", "guest": "Al", "share": 0.2, "nitrogen": 0.2}, "what": "one periodic stack of amorphous Tm₀.₈Al₀.₂O₁.₀₉N₀.₂₇ and GaN(0001), with two interfaces", "formula": "Al9Ga120Tm37H18N134O57", "method": "Quenched from the melt with the learned potential PET-MAD, and partly relaxed in r²SCAN (our DFT code) with the channel's inner planes held. The barriers use this stack's line-up, HSE06 edges for the channel, and dielectric-dependent PBE0 edges for the vibrating glass. The channel is two mirrored halves, whose backs are capped with hydrogen and face each other across a gap.", "check_against_measurements": {"summary": "Barriers for holes were compared with 18 photoemission values from three groups, mostly of simple oxides on GaN. A change of insulator within one group's values was 0.63 eV off, against 1.03 eV for predicting no change, but among the metal oxides alone it was hardly better than predicting no change. Barriers for electrons failed the same check (1.6 eV off, no better than no change), and oxynitrides, the interface's own dipole and the other properties are unchecked.", "properties": {"barrier for holes": {"bar": "missed, with an error in a change of 0.63 eV, where 0.5 was allowed and predicting no change gives 1.03", "least_change_taken_as_resolved": "0.65 eV"}}, "failed": {"barrier for electrons": "an error in a change of 1.63 eV, against a bar of 0.50 and 1.60 for predicting no change"}}, "known_limit": "Against 12 measured cases on GaN and SiC, ten of this method's conduction edges were within about 0.8 eV, as often high as low. MgO's was about 3 eV too low, and that of an oxide of Al and Ti 1.5 eV too high. So a change in the barrier for electrons between insulators was no better than predicting none. Where our DFT code holds a lanthanide's 4f shell in the core, it uses pslibrary's PAW files with an added f projector. That projector was set by agreement with VASP, so a repeat in VASP isn't wholly independent.", "caveats": ["The learned potential treated Tm as Lu. DFT has Tm with its 4f shell in the core, so the edges leave out any 4f levels.", "By our own rule, a cell is partly crystallised if its cations' strongest Bragg peak is over half a perfect crystal's. Glassy ones have 0.15 to 0.4 of it, and some lie between.", "The hybrid's gaps of these glasses can miss those of real films by about 2 eV either way. Silica's is 9.9 eV against a measured 8.9 (Afanas'ev and Stesmans, 2000), and MgO's barriers on GaN are 2.3 eV for holes and 0.1 for electrons, against a measured 1.2 and 2.8 (Supardan and colleagues, 2019)."], "quench_ps": 13.8, "partly_crystallised": false, "strongest_bragg_peak_of_the_cations": 0.324, "barriers_ev": {"electrons": 0.841, "holes": 0.289}, "r2scan_gap_at_one_k_point_ev": 1.322, "largest_force_left_ev_angstrom": 0.38, "structure_from_learned_potential": {"lattice_angstrom": [[9.567, 5.524, 0.0], [-9.567, 5.524, 0.0], [0.0, 0.0, 45.222]], "sites_fractional": [["Ga", 0.0031, 0.5017, 0.6186], ["Ga", 0.1703, 0.8307, 0.6207], ["Ga", 0.0017, 0.001, 0.6203], ["Ga", 0.1617, 0.334, 0.616], ["Ga", 0.3474, 0.6706, 0.6253], ["Ga", 0.3291, 0.1656, 0.6219], ["Ga", 0.494, 0.4916, 0.6191], ["Ga", 0.669, 0.8458, 0.6204], ["Ga", 0.4989, 0.0063, 0.6207], ["Ga", 0.6653, 0.3318, 0.6187], ["Ga", 0.8318, 0.6721, 0.6206], ["Ga", 0.8339, 0.1685, 0.6204], ["N", 0.1748, 0.6654, 0.6074], ["N", 0.3305, 0.0012, 0.6066], ["N", 0.166, 0.1665, 0.6057], ["N", 0.3337, 0.502, 0.6059], ["N", 0.5016, 0.84, 0.6066], ["N", 0.4973, 0.3291, 0.6055], ["N", 0.6624, 0.6696, 0.6083], ["N", 0.8367, 0.0037, 0.6059], ["N", 0.6682, 0.1671, 0.6058], ["N", 0.8346, 0.5051, 0.6072], ["N", 0.0015, 0.8324, 0.6067], ["N", 0.9945, 0.3341, 0.6042], ["Ga", 0.1691, 0.6668, 0.5637], ["Ga", 0.3331, 0.0004, 0.5633], ["Ga", 0.167, 0.1658, 0.5627], ["Ga", 0.3339, 0.5019, 0.5629], ["Ga", 0.4994, 0.8338, 0.5635], ["Ga", 0.4989, 0.3321, 0.5626], ["Ga", 0.6661, 0.6674, 0.5635], ["Ga", 0.8339, 0.0006, 0.5629], ["Ga", 0.6668, 0.166, 0.5628], ["Ga", 0.8336, 0.5008, 0.5631], ["Ga", 0.0007, 0.8332, 0.5633], ["Ga", 0.9984, 0.333, 0.5618], ["N", 0.0, 0.5, 0.5489], ["N", 0.1667, 0.8333, 0.5489], ["N", 0.0, 0.0, 0.5489], ["N", 0.1667, 0.3333, 0.5489], ["N", 0.3333, 0.6667, 0.5489], ["N", 0.3333, 0.1667, 0.5489], ["N", 0.5, 0.5, 0.5489], ["N", 0.6667, 0.8333, 0.5489], ["N", 0.5, 0.0, 0.5489], ["N", 0.6667, 0.3333, 0.5489], ["N", 0.8333, 0.6667, 0.5489], ["N", 0.8333, 0.1667, 0.5489], ["Ga", 0.0, 0.5, 0.5056], ["Ga", 0.1667, 0.8333, 0.5056], ["Ga", 0.0, 0.0, 0.5056], ["Ga", 0.1667, 0.3333, 0.5056], ["Ga", 0.3333, 0.6667, 0.5056], ["Ga", 0.3333, 0.1667, 0.5056], ["Ga", 0.5, 0.5, 0.5056], ["Ga", 0.6667, 0.8333, 0.5056], ["Ga", 0.5, 0.0, 0.5056], ["Ga", 0.6667, 0.3333, 0.5056], ["Ga", 0.8333, 0.6667, 0.5056], ["Ga", 0.8333, 0.1667, 0.5056], ["N", 0.1667, 0.6667, 0.4914], ["N", 0.3333, 1.0, 0.4914], ["N", 0.1667, 0.1667, 0.4914], ["N", 0.3333, 0.5, 0.4914], ["N", 0.5, 0.8333, 0.4914], ["N", 0.5, 0.3333, 0.4914], ["N", 0.6667, 0.6667, 0.4914], ["N", 0.8333, 1.0, 0.4914], ["N", 0.6667, 0.1667, 0.4914], ["N", 0.8333, 0.5, 0.4914], ["N", 0.0, 0.8333, 0.4914], ["N", 1.0, 0.3333, 0.4914], ["Ga", 0.1667, 0.6667, 0.4481], ["Ga", 0.3333, 1.0, 0.4481], ["Ga", 0.1667, 0.1667, 0.4481], ["Ga", 0.3333, 0.5, 0.4481], ["Ga", 0.5, 0.8333, 0.4481], ["Ga", 0.5, 0.3333, 0.4481], ["Ga", 0.6667, 0.6667, 0.4481], ["Ga", 0.8333, 1.0, 0.4481], ["Ga", 0.6667, 0.1667, 0.4481], ["Ga", 0.8333, 0.5, 0.4481], ["Ga", 0.0, 0.8333, 0.4481], ["Ga", 1.0, 0.3333, 0.4481], ["N", 0.0, 0.5, 0.434], ["N", 0.1667, 0.8333, 0.434], ["N", 0.0, 0.0, 0.434], ["N", 0.1667, 0.3333, 0.434], ["N", 0.3333, 0.6667, 0.434], ["N", 0.3333, 0.1667, 0.434], ["N", 0.5, 0.5, 0.434], ["N", 0.6667, 0.8333, 0.434], ["N", 0.5, 0.0, 0.434], ["N", 0.6667, 0.3333, 0.434], ["N", 0.8333, 0.6667, 0.434], ["N", 0.8333, 0.1667, 0.434], ["Ga", 0.0, 0.5, 0.3907], ["Ga", 0.1667, 0.8333, 0.3907], ["Ga", 0.0, 0.0, 0.3907], ["Ga", 0.1667, 0.3333, 0.3907], ["Ga", 0.3333, 0.6667, 0.3907], ["Ga", 0.3333, 0.1667, 0.3907], ["Ga", 0.5, 0.5, 0.3907], ["Ga", 0.6667, 0.8333, 0.3907], ["Ga", 0.5, 0.0, 0.3907], ["Ga", 0.6667, 0.3333, 0.3907], ["Ga", 0.8333, 0.6667, 0.3907], ["Ga", 0.8333, 0.1667, 0.3907], ["N", 0.1667, 0.6667, 0.3766], ["N", 0.3333, 1.0, 0.3766], ["N", 0.1667, 0.1667, 0.3766], ["N", 0.3333, 0.5, 0.3766], ["N", 0.5, 0.8333, 0.3766], ["N", 0.5, 0.3333, 0.3766], ["N", 0.6667, 0.6667, 0.3766], ["N", 0.8333, 1.0, 0.3766], ["N", 0.6667, 0.1667, 0.3766], ["N", 0.8333, 0.5, 0.3766], ["N", 0.0, 0.8333, 0.3766], ["N", 1.0, 0.3333, 0.3766], ["H", 0.3333, 1.0, 0.354], ["H", 0.1667, 0.1667, 0.354], ["H", 0.3333, 0.5, 0.354], ["H", 0.5, 0.8333, 0.354], ["H", 0.6667, 0.6667, 0.354], ["H", 0.6667, 0.1667, 0.354], ["H", 0.8333, 0.5, 0.354], ["H", 0.0, 0.8333, 0.354], ["H", 1.0, 0.3333, 0.354], ["Ga", 0.0013, 0.5034, 0.9986], ["Ga", 0.1693, 0.8378, 0.0019], ["Ga", 0.993, 0.0007, 0.0012], ["Ga", 0.1669, 0.341, 0.9976], ["Ga", 0.3321, 0.6701, 0.009], ["Ga", 0.3342, 0.1662, 0.0006], ["Ga", 0.4975, 0.4986, 0.0031], ["Ga", 0.6619, 0.8261, 0.0003], ["Ga", 0.5055, 0.0079, 0.9973], ["Ga", 0.6625, 0.3416, 0.0014], ["Ga", 0.8374, 0.6714, 0.0038], ["Ga", 0.832, 0.1804, 0.9947], ["N", 0.1646, 0.6683, 0.0154], ["N", 0.3386, 0.0027, 0.0139], ["N", 0.166, 0.1701, 0.0123], ["N", 0.3309, 0.5024, 0.0154], ["N", 0.5004, 0.8389, 0.0135], ["N", 0.4927, 0.331, 0.0162], ["N", 0.6661, 0.6648, 0.0162], ["N", 0.8252, 0.0045, 0.0121], ["N", 0.6662, 0.1723, 0.0132], ["N", 0.8367, 0.5038, 0.0156], ["N", 0.0045, 0.8411, 0.0156], ["N", 0.9999, 0.3354, 0.0132], ["Ga", 0.1636, 0.6659, 0.0588], ["Ga", 0.3352, 0.001, 0.0573], ["Ga", 0.167, 0.1675, 0.0567], ["Ga", 0.3324, 0.4979, 0.0588], ["Ga", 0.5024, 0.8367, 0.0581], ["Ga", 0.4994, 0.3323, 0.0585], ["Ga", 0.6668, 0.6665, 0.0585], ["Ga", 0.8323, 0.002, 0.0564], ["Ga", 0.6676, 0.1674, 0.0565], ["Ga", 0.8339, 0.4999, 0.058], ["Ga", 0.0008, 0.8348, 0.0583], ["Ga", 0.9992, 0.3328, 0.0564], ["N", 0.0, 0.5, 0.0716], ["N", 0.1667, 0.8333, 0.0716], ["N", 0.0, 0.0, 0.0716], ["N", 0.1667, 0.3333, 0.0716], ["N", 0.3333, 0.6667, 0.0716], ["N", 0.3333, 0.1667, 0.0716], ["N", 0.5, 0.5, 0.0716], ["N", 0.6667, 0.8333, 0.0716], ["N", 0.5, 0.0, 0.0716], ["N", 0.6667, 0.3333, 0.0716], ["N", 0.8333, 0.6667, 0.0716], ["N", 0.8333, 0.1667, 0.0716], ["Ga", 0.0, 0.5, 0.1149], ["Ga", 0.1667, 0.8333, 0.1149], ["Ga", 0.0, 0.0, 0.1149], ["Ga", 0.1667, 0.3333, 0.1149], ["Ga", 0.3333, 0.6667, 0.1149], ["Ga", 0.3333, 0.1667, 0.1149], ["Ga", 0.5, 0.5, 0.1149], ["Ga", 0.6667, 0.8333, 0.1149], ["Ga", 0.5, 0.0, 0.1149], ["Ga", 0.6667, 0.3333, 0.1149], ["Ga", 0.8333, 0.6667, 0.1149], ["Ga", 0.8333, 0.1667, 0.1149], ["N", 0.1667, 0.6667, 0.129], ["N", 0.3333, 1.0, 0.129], ["N", 0.1667, 0.1667, 0.129], ["N", 0.3333, 0.5, 0.129], ["N", 0.5, 0.8333, 0.129], ["N", 0.5, 0.3333, 0.129], ["N", 0.6667, 0.6667, 0.129], ["N", 0.8333, 1.0, 0.129], ["N", 0.6667, 0.1667, 0.129], ["N", 0.8333, 0.5, 0.129], ["N", 0.0, 0.8333, 0.129], ["N", 1.0, 0.3333, 0.129], ["Ga", 0.1667, 0.6667, 0.1723], ["Ga", 0.3333, 1.0, 0.1723], ["Ga", 0.1667, 0.1667, 0.1723], ["Ga", 0.3333, 0.5, 0.1723], ["Ga", 0.5, 0.8333, 0.1723], ["Ga", 0.5, 0.3333, 0.1723], ["Ga", 0.6667, 0.6667, 0.1723], ["Ga", 0.8333, 1.0, 0.1723], ["Ga", 0.6667, 0.1667, 0.1723], ["Ga", 0.8333, 0.5, 0.1723], ["Ga", 0.0, 0.8333, 0.1723], ["Ga", 1.0, 0.3333, 0.1723], ["N", 0.0, 0.5, 0.1864], ["N", 0.1667, 0.8333, 0.1864], ["N", 0.0, 0.0, 0.1864], ["N", 0.1667, 0.3333, 0.1864], ["N", 0.3333, 0.6667, 0.1864], ["N", 0.3333, 0.1667, 0.1864], ["N", 0.5, 0.5, 0.1864], ["N", 0.6667, 0.8333, 0.1864], ["N", 0.5, 0.0, 0.1864], ["N", 0.6667, 0.3333, 0.1864], ["N", 0.8333, 0.6667, 0.1864], ["N", 0.8333, 0.1667, 0.1864], ["Ga", 0.0, 0.5, 0.2297], ["Ga", 0.1667, 0.8333, 0.2297], ["Ga", 0.0, 0.0, 0.2297], ["Ga", 0.1667, 0.3333, 0.2297], ["Ga", 0.3333, 0.6667, 0.2297], ["Ga", 0.3333, 0.1667, 0.2297], ["Ga", 0.5, 0.5, 0.2297], ["Ga", 0.6667, 0.8333, 0.2297], ["Ga", 0.5, 0.0, 0.2297], ["Ga", 0.6667, 0.3333, 0.2297], ["Ga", 0.8333, 0.6667, 0.2297], ["Ga", 0.8333, 0.1667, 0.2297], ["N", 0.1667, 0.6667, 0.2439], ["N", 0.3333, 1.0, 0.2439], ["N", 0.1667, 0.1667, 0.2439], ["N", 0.3333, 0.5, 0.2439], ["N", 0.5, 0.8333, 0.2439], ["N", 0.5, 0.3333, 0.2439], ["N", 0.6667, 0.6667, 0.2439], ["N", 0.8333, 1.0, 0.2439], ["N", 0.6667, 0.1667, 0.2439], ["N", 0.8333, 0.5, 0.2439], ["N", 0.0, 0.8333, 0.2439], ["N", 1.0, 0.3333, 0.2439], ["H", 0.3333, 1.0, 0.2664], ["H", 0.1667, 0.1667, 0.2664], ["H", 0.3333, 0.5, 0.2664], ["H", 0.5, 0.8333, 0.2664], ["H", 0.6667, 0.6667, 0.2664], ["H", 0.6667, 0.1667, 0.2664], ["H", 0.8333, 0.5, 0.2664], ["H", 0.0, 0.8333, 0.2664], ["H", 1.0, 0.3333, 0.2664], ["Tm", 0.157, 0.1641, 0.9416], ["Tm", 0.7308, 0.8011, 0.7498], ["O", 0.3618, 0.1223, 0.8975], ["Tm", 0.2872, 0.3393, 0.6833], ["N", 0.0826, 0.7857, 0.7979], ["N", 0.9563, 0.9342, 0.8504], ["O", 0.3735, 0.2783, 0.7225], ["N", 0.7229, 0.9955, 0.9063], ["Tm", 0.9739, 0.7255, 0.7546], ["Tm", 0.3573, 0.608, 0.737], ["O", 0.1667, 0.8061, 0.6612], ["O", 0.1336, 0.33, 0.6558], ["O", 0.9916, 0.6493, 0.7108], ["O", 0.8845, 0.8509, 0.7177], ["O", 0.2073, 0.5322, 0.9003], ["O", 0.9072, 0.9171, 0.7807], ["Tm", 0.5594, 0.5942, 0.8686], ["O", 0.0707, 0.1721, 0.7091], ["O", 0.6803, 0.397, 0.7166], ["N", 0.6079, 0.8, 0.8495], ["Al", 0.81, 0.3901, 0.9463], ["O", 0.2701, 0.7331, 0.8294], ["O", 0.1924, 0.2202, 0.8409], ["Tm", 0.4402, 0.7082, 0.8152], ["Tm", 0.4954, 0.2807, 0.929], ["O", 0.6655, 0.3319, 0.659], ["O", 0.3364, 0.5608, 0.7817], ["O", 0.9413, 0.306, 0.8826], ["O", 0.1832, 0.8281, 0.9617], ["N", 0.6573, 0.3816, 0.9614], ["Tm", 0.8035, 0.3489, 0.7472], ["O", 0.6842, 0.8728, 0.6626], ["Tm", 0.1775, 0.0587, 0.8707], ["O", 0.4811, 0.4703, 0.6605], ["Tm", 0.5524, 0.4306, 0.7475], ["Al", 0.0708, 0.3115, 0.7303], ["O", 0.005, 0.5946, 0.8583], ["N", 0.4301, 0.9126, 0.8878], ["O", 0.6139, 0.8456, 0.7843], ["N", 0.1922, 0.4637, 0.7096], ["O", 0.4993, 0.0644, 0.724], ["Al", 0.9986, 0.3335, 0.6763], ["O", 0.5698, 0.2152, 0.8476], ["O", 0.3647, 0.5188, 0.8437], ["N", 0.9959, 0.513, 0.9571], ["O", 0.4908, 0.4059, 0.7979], ["Tm", 0.2191, 0.7208, 0.8767], ["N", 0.8217, 0.2227, 0.9527], ["Al", 0.566, 0.8593, 0.8853], ["O", 0.4987, 0.0356, 0.6611], ["Tm", 0.7763, 0.9135, 0.8188], ["O", 0.7892, 0.73, 0.9056], ["O", 0.9924, 0.9811, 0.6607], ["O", 0.9964, 0.4827, 0.6616], ["Tm", 0.9175, 0.7341, 0.8698], ["Tm", 0.0806, 0.979, 0.8084], ["O", 0.8565, 0.7095, 0.9634], ["O", 0.0709, 0.3803, 0.8192], ["Tm", 0.0333, 0.3746, 0.9287], ["Tm", 0.3734, 0.5384, 0.9312], ["Tm", 0.7946, 0.3827, 0.8698], ["O", 0.5173, 0.0139, 0.9551], ["O", 0.6329, 0.7711, 0.9613], ["Tm", 0.049, 0.5727, 0.8126], ["Tm", 0.6101, 0.0168, 0.761], ["O", 0.5141, 0.7009, 0.9046], ["N", 0.1213, 0.8324, 0.8985], ["N", 0.4046, 0.9682, 0.7818], ["O", 0.8139, 0.6718, 0.6634], ["O", 0.2572, 0.149, 0.7859], ["O", 0.3229, 0.1764, 0.663], ["O", 0.5534, 0.6168, 0.7244], ["O", 0.1225, 0.2735, 0.7637], ["Tm", 0.6073, 0.6649, 0.678], ["O", 0.2771, 0.0025, 0.835], ["Tm", 0.3234, 0.9502, 0.9286], ["Tm", 0.8258, 0.5022, 0.6815], ["O", 0.834, 0.3843, 0.8223], ["Tm", 0.1921, 0.6524, 0.6875], ["Al", 0.6709, 0.0968, 0.9304], ["O", 0.8552, 0.1772, 0.6615], ["Tm", 0.513, 0.8978, 0.6899], ["N", 0.3375, 0.7814, 0.7241], ["Al", 0.2666, 0.8719, 0.8091], ["Tm", 0.5006, 0.2004, 0.6874], ["Tm", 0.7163, 0.4855, 0.8047], ["Al", 0.3348, 0.9289, 0.7414], ["O", 0.7257, 0.5564, 0.8501], ["O", 0.9298, 0.5231, 0.7719], ["O", 0.6235, 0.3024, 0.7741], ["Tm", 0.6735, 0.5766, 0.9405], ["O", 0.6264, 0.2029, 0.9059], ["Tm", 0.7964, 0.8861, 0.9341], ["N", 0.1828, 0.3571, 0.9556], ["O", 0.4837, 0.4448, 0.9071], ["Tm", 0.0041, 0.6953, 0.9365], ["Tm", 0.0337, 0.8479, 0.6871], ["Al", 0.8855, 0.2616, 0.8104], ["Tm", 0.45, 0.1763, 0.8051], ["O", 0.8227, 0.4941, 0.9129], ["O", 0.979, 0.0066, 0.9598], ["Tm", 0.1817, 0.1265, 0.7421], ["O", 0.0964, 0.1782, 0.8983], ["N", 0.3928, 0.6915, 0.6666], ["Tm", 0.162, 0.3783, 0.8622], ["O", 0.8275, 0.114, 0.8326], ["O", 0.1754, 0.9311, 0.7326], ["O", 0.7451, 0.6209, 0.7673], ["O", 0.3285, 0.1433, 0.9577], ["O", 0.4783, 0.4846, 0.9631], ["Al", 0.4924, 0.0969, 0.8768], ["Tm", 0.8649, 0.021, 0.6897], ["Tm", 0.8916, 0.0913, 0.8752], ["O", 0.9153, 0.2987, 0.7142], ["O", 0.6846, 0.9442, 0.7234], ["O", 0.8038, 0.1902, 0.7759], ["Tm", 0.2676, 0.3549, 0.8006]]}, "structure_after_r2scan": {"lattice_angstrom": [[9.567, 5.524, 0.0], [-9.567, 5.524, 0.0], [0.0, 0.0, 45.222]], "sites_fractional": [["Ga", 0.0027, 0.4955, 0.6183], ["Ga", 0.168, 0.8258, 0.6214], ["Ga", 0.9994, 0.9963, 0.6212], ["Ga", 0.1627, 0.3272, 0.6155], ["Ga", 0.3412, 0.6636, 0.625], ["Ga", 0.33, 0.1624, 0.6208], ["Ga", 0.4988, 0.4931, 0.6186], ["Ga", 0.6664, 0.839, 0.6204], ["Ga", 0.4987, 0.9993, 0.6209], ["Ga", 0.6624, 0.3253, 0.618], ["Ga", 0.834, 0.6669, 0.6193], ["Ga", 0.8344, 0.1642, 0.6197], ["N", 0.1711, 0.6615, 0.6069], ["N", 0.3305, 0.996, 0.6069], ["N", 0.1645, 0.1591, 0.6052], ["N", 0.334, 0.4969, 0.6058], ["N", 0.4995, 0.8334, 0.6065], ["N", 0.4975, 0.3273, 0.6049], ["N", 0.6659, 0.6678, 0.6072], ["N", 0.8348, 0.9981, 0.6059], ["N", 0.6672, 0.1615, 0.6055], ["N", 0.8337, 0.4981, 0.6068], ["N", 0.0021, 0.83, 0.6065], ["N", 0.9966, 0.3299, 0.6039], ["Ga", 0.1686, 0.6667, 0.5637], ["Ga", 0.3329, 0.9995, 0.5636], ["Ga", 0.1665, 0.1646, 0.5626], ["Ga", 0.3338, 0.5014, 0.563], ["Ga", 0.4993, 0.8332, 0.5637], ["Ga", 0.4989, 0.3321, 0.5625], ["Ga", 0.6666, 0.6676, 0.5633], ["Ga", 0.8337, 0.9998, 0.5631], ["Ga", 0.6665, 0.165, 0.5628], ["Ga", 0.8336, 0.5, 0.563], ["Ga", 0.0012, 0.8336, 0.5634], ["Ga", 0.9988, 0.3327, 0.5618], ["N", 0.0, 0.5, 0.5489], ["N", 0.1667, 0.8333, 0.5489], ["N", 0.0, 0.0, 0.5489], ["N", 0.1667, 0.3333, 0.5489], ["N", 0.3333, 0.6667, 0.5489], ["N", 0.3333, 0.1667, 0.5489], ["N", 0.5, 0.5, 0.5489], ["N", 0.6667, 0.8333, 0.5489], ["N", 0.5, 0.0, 0.5489], ["N", 0.6667, 0.3333, 0.5489], ["N", 0.8333, 0.6667, 0.5489], ["N", 0.8333, 0.1667, 0.5489], ["Ga", 0.0, 0.5, 0.5056], ["Ga", 0.1667, 0.8333, 0.5056], ["Ga", 0.0, 0.0, 0.5056], ["Ga", 0.1667, 0.3333, 0.5056], ["Ga", 0.3333, 0.6667, 0.5056], ["Ga", 0.3333, 0.1667, 0.5056], ["Ga", 0.5, 0.5, 0.5056], ["Ga", 0.6667, 0.8333, 0.5056], ["Ga", 0.5, 0.0, 0.5056], ["Ga", 0.6667, 0.3333, 0.5056], ["Ga", 0.8333, 0.6667, 0.5056], ["Ga", 0.8333, 0.1667, 0.5056], ["N", 0.1667, 0.6667, 0.4914], ["N", 0.3333, 1.0, 0.4914], ["N", 0.1667, 0.1667, 0.4914], ["N", 0.3333, 0.5, 0.4914], ["N", 0.5, 0.8333, 0.4914], ["N", 0.5, 0.3333, 0.4914], ["N", 0.6667, 0.6667, 0.4914], ["N", 0.8333, 1.0, 0.4914], ["N", 0.6667, 0.1667, 0.4914], ["N", 0.8333, 0.5, 0.4914], ["N", 0.0, 0.8333, 0.4914], ["N", 1.0, 0.3333, 0.4914], ["Ga", 0.1667, 0.6667, 0.4481], ["Ga", 0.3333, 1.0, 0.4481], ["Ga", 0.1667, 0.1667, 0.4481], ["Ga", 0.3333, 0.5, 0.4481], ["Ga", 0.5, 0.8333, 0.4481], ["Ga", 0.5, 0.3333, 0.4481], ["Ga", 0.6667, 0.6667, 0.4481], ["Ga", 0.8333, 1.0, 0.4481], ["Ga", 0.6667, 0.1667, 0.4481], ["Ga", 0.8333, 0.5, 0.4481], ["Ga", 0.0, 0.8333, 0.4481], ["Ga", 1.0, 0.3333, 0.4481], ["N", 0.0, 0.5, 0.434], ["N", 0.1667, 0.8333, 0.434], ["N", 0.0, 0.0, 0.434], ["N", 0.1667, 0.3333, 0.434], ["N", 0.3333, 0.6667, 0.434], ["N", 0.3333, 0.1667, 0.434], ["N", 0.5, 0.5, 0.434], ["N", 0.6667, 0.8333, 0.434], ["N", 0.5, 0.0, 0.434], ["N", 0.6667, 0.3333, 0.434], ["N", 0.8333, 0.6667, 0.434], ["N", 0.8333, 0.1667, 0.434], ["Ga", 0.0, 0.5, 0.3907], ["Ga", 0.1667, 0.8333, 0.3907], ["Ga", 0.0, 0.0, 0.3907], ["Ga", 0.1667, 0.3333, 0.3907], ["Ga", 0.3333, 0.6667, 0.3907], ["Ga", 0.3333, 0.1667, 0.3907], ["Ga", 0.5, 0.5, 0.3907], ["Ga", 0.6667, 0.8333, 0.3907], ["Ga", 0.5, 0.0, 0.3907], ["Ga", 0.6667, 0.3333, 0.3907], ["Ga", 0.8333, 0.6667, 0.3907], ["Ga", 0.8333, 0.1667, 0.3907], ["N", 0.1667, 0.6667, 0.3766], ["N", 0.3333, 1.0, 0.3766], ["N", 0.1667, 0.1667, 0.3766], ["N", 0.3333, 0.5, 0.3766], ["N", 0.5, 0.8333, 0.3766], ["N", 0.5, 0.3333, 0.3766], ["N", 0.6667, 0.6667, 0.3766], ["N", 0.8333, 1.0, 0.3766], ["N", 0.6667, 0.1667, 0.3766], ["N", 0.8333, 0.5, 0.3766], ["N", 0.0, 0.8333, 0.3766], ["N", 1.0, 0.3333, 0.3766], ["H", 0.3333, 1.0, 0.354], ["H", 0.1667, 0.1667, 0.354], ["H", 0.3333, 0.5, 0.354], ["H", 0.5, 0.8333, 0.354], ["H", 0.6667, 0.6667, 0.354], ["H", 0.6667, 0.1667, 0.354], ["H", 0.8333, 0.5, 0.354], ["H", 0.0, 0.8333, 0.354], ["H", 1.0, 0.3333, 0.354], ["Ga", 0.0014, 0.5011, 0.9983], ["Ga", 0.168, 0.8359, 0.0011], ["Ga", 0.9924, 0.9971, 0.0018], ["Ga", 0.1676, 0.3363, 0.9974], ["Ga", 0.3327, 0.669, 0.0087], ["Ga", 0.3356, 0.1661, 0.0012], ["Ga", 0.5037, 0.5053, 0.0017], ["Ga", 0.6626, 0.8363, 0.001], ["Ga", 0.5045, 0.0065, 0.9972], ["Ga", 0.6637, 0.3389, 0.0013], ["Ga", 0.832, 0.6682, 0.0028], ["Ga", 0.8337, 0.1737, 0.9953], ["N", 0.1646, 0.667, 0.015], ["N", 0.3376, 0.0006, 0.014], ["N", 0.1659, 0.1666, 0.0129], ["N", 0.3328, 0.5012, 0.0146], ["N", 0.497, 0.8393, 0.0148], ["N", 0.4953, 0.3351, 0.0155], ["N", 0.6672, 0.6725, 0.016], ["N", 0.8304, 0.0063, 0.0139], ["N", 0.6669, 0.1695, 0.0134], ["N", 0.8362, 0.5032, 0.0153], ["N", 0.002, 0.836, 0.0152], ["N", 0.0014, 0.334, 0.0131], ["Ga", 0.1636, 0.6658, 0.0583], ["Ga", 0.335, 0.0002, 0.0572], ["Ga", 0.1666, 0.167, 0.0568], ["Ga", 0.3326, 0.4976, 0.0582], ["Ga", 0.5017, 0.8367, 0.0583], ["Ga", 0.4997, 0.3332, 0.058], ["Ga", 0.6671, 0.6676, 0.0582], ["Ga", 0.8331, 0.0023, 0.0569], ["Ga", 0.6675, 0.1667, 0.0564], ["Ga", 0.834, 0.5001, 0.0576], ["Ga", 0.0002, 0.8338, 0.0579], ["Ga", 0.9993, 0.3325, 0.0561], ["N", 0.0, 0.5, 0.0716], ["N", 0.1667, 0.8333, 0.0716], ["N", 0.0, 0.0, 0.0716], ["N", 0.1667, 0.3333, 0.0716], ["N", 0.3333, 0.6667, 0.0716], ["N", 0.3333, 0.1667, 0.0716], ["N", 0.5, 0.5, 0.0716], ["N", 0.6667, 0.8333, 0.0716], ["N", 0.5, 0.0, 0.0716], ["N", 0.6667, 0.3333, 0.0716], ["N", 0.8333, 0.6667, 0.0716], ["N", 0.8333, 0.1667, 0.0716], ["Ga", 0.0, 0.5, 0.1149], ["Ga", 0.1667, 0.8333, 0.1149], ["Ga", 0.0, 0.0, 0.1149], ["Ga", 0.1667, 0.3333, 0.1149], ["Ga", 0.3333, 0.6667, 0.1149], ["Ga", 0.3333, 0.1667, 0.1149], ["Ga", 0.5, 0.5, 0.1149], ["Ga", 0.6667, 0.8333, 0.1149], ["Ga", 0.5, 0.0, 0.1149], ["Ga", 0.6667, 0.3333, 0.1149], ["Ga", 0.8333, 0.6667, 0.1149], ["Ga", 0.8333, 0.1667, 0.1149], ["N", 0.1667, 0.6667, 0.129], ["N", 0.3333, 1.0, 0.129], ["N", 0.1667, 0.1667, 0.129], ["N", 0.3333, 0.5, 0.129], ["N", 0.5, 0.8333, 0.129], ["N", 0.5, 0.3333, 0.129], ["N", 0.6667, 0.6667, 0.129], ["N", 0.8333, 1.0, 0.129], ["N", 0.6667, 0.1667, 0.129], ["N", 0.8333, 0.5, 0.129], ["N", 0.0, 0.8333, 0.129], ["N", 1.0, 0.3333, 0.129], ["Ga", 0.1667, 0.6667, 0.1723], ["Ga", 0.3333, 1.0, 0.1723], ["Ga", 0.1667, 0.1667, 0.1723], ["Ga", 0.3333, 0.5, 0.1723], ["Ga", 0.5, 0.8333, 0.1723], ["Ga", 0.5, 0.3333, 0.1723], ["Ga", 0.6667, 0.6667, 0.1723], ["Ga", 0.8333, 1.0, 0.1723], ["Ga", 0.6667, 0.1667, 0.1723], ["Ga", 0.8333, 0.5, 0.1723], ["Ga", 0.0, 0.8333, 0.1723], ["Ga", 1.0, 0.3333, 0.1723], ["N", 0.0, 0.5, 0.1864], ["N", 0.1667, 0.8333, 0.1864], ["N", 0.0, 0.0, 0.1864], ["N", 0.1667, 0.3333, 0.1864], ["N", 0.3333, 0.6667, 0.1864], ["N", 0.3333, 0.1667, 0.1864], ["N", 0.5, 0.5, 0.1864], ["N", 0.6667, 0.8333, 0.1864], ["N", 0.5, 0.0, 0.1864], ["N", 0.6667, 0.3333, 0.1864], ["N", 0.8333, 0.6667, 0.1864], ["N", 0.8333, 0.1667, 0.1864], ["Ga", 0.0, 0.5, 0.2297], ["Ga", 0.1667, 0.8333, 0.2297], ["Ga", 0.0, 0.0, 0.2297], ["Ga", 0.1667, 0.3333, 0.2297], ["Ga", 0.3333, 0.6667, 0.2297], ["Ga", 0.3333, 0.1667, 0.2297], ["Ga", 0.5, 0.5, 0.2297], ["Ga", 0.6667, 0.8333, 0.2297], ["Ga", 0.5, 0.0, 0.2297], ["Ga", 0.6667, 0.3333, 0.2297], ["Ga", 0.8333, 0.6667, 0.2297], ["Ga", 0.8333, 0.1667, 0.2297], ["N", 0.1667, 0.6667, 0.2439], ["N", 0.3333, 1.0, 0.2439], ["N", 0.1667, 0.1667, 0.2439], ["N", 0.3333, 0.5, 0.2439], ["N", 0.5, 0.8333, 0.2439], ["N", 0.5, 0.3333, 0.2439], ["N", 0.6667, 0.6667, 0.2439], ["N", 0.8333, 1.0, 0.2439], ["N", 0.6667, 0.1667, 0.2439], ["N", 0.8333, 0.5, 0.2439], ["N", 0.0, 0.8333, 0.2439], ["N", 1.0, 0.3333, 0.2439], ["H", 0.3333, 1.0, 0.2664], ["H", 0.1667, 0.1667, 0.2664], ["H", 0.3333, 0.5, 0.2664], ["H", 0.5, 0.8333, 0.2664], ["H", 0.6667, 0.6667, 0.2664], ["H", 0.6667, 0.1667, 0.2664], ["H", 0.8333, 0.5, 0.2664], ["H", 0.0, 0.8333, 0.2664], ["H", 1.0, 0.3333, 0.2664], ["Tm", 0.1575, 0.1412, 0.9421], ["Tm", 0.7067, 0.7676, 0.7503], ["O", 0.369, 0.0701, 0.8973], ["Tm", 0.311, 0.3506, 0.6808], ["N", 0.0793, 0.756, 0.7988], ["N", 0.9676, 0.9093, 0.8497], ["O", 0.3797, 0.2656, 0.719], ["N", 0.7315, 0.961, 0.9052], ["Tm", 0.9626, 0.7044, 0.7565], ["Tm", 0.3302, 0.5568, 0.7374], ["O", 0.1492, 0.7917, 0.6617], ["O", 0.1372, 0.3057, 0.6552], ["O", 0.9749, 0.6252, 0.7118], ["O", 0.8291, 0.7972, 0.7121], ["O", 0.2184, 0.502, 0.899], ["O", 0.9061, 0.875, 0.7784], ["Tm", 0.5541, 0.5422, 0.8644], ["O", 0.043, 0.1155, 0.715], ["O", 0.6761, 0.372, 0.7163], ["N", 0.616, 0.755, 0.8487], ["Al", 0.8118, 0.3642, 0.947], ["O", 0.2682, 0.6991, 0.8271], ["O", 0.2056, 0.1924, 0.8402], ["Tm", 0.4505, 0.6928, 0.8142], ["Tm", 0.5025, 0.2196, 0.9306], ["O", 0.6566, 0.3148, 0.6581], ["O", 0.3939, 0.5456, 0.7809], ["O", 0.9497, 0.2768, 0.882], ["O", 0.1713, 0.8205, 0.9609], ["N", 0.659, 0.3605, 0.9609], ["Tm", 0.8104, 0.3314, 0.7454], ["O", 0.6713, 0.8561, 0.6625], ["Tm", 0.1895, 0.0323, 0.8705], ["O", 0.5025, 0.4816, 0.6595], ["Tm", 0.55, 0.4067, 0.7478], ["Al", 0.0567, 0.2711, 0.7299], ["O", 0.0071, 0.555, 0.8573], ["N", 0.4382, 0.8609, 0.8871], ["O", 0.6246, 0.8445, 0.7856], ["N", 0.1603, 0.4238, 0.7064], ["O", 0.4776, 0.0293, 0.7233], ["Al", 0.01, 0.3232, 0.6763], ["O", 0.5739, 0.1681, 0.8477], ["O", 0.3618, 0.4898, 0.8422], ["N", 0.9958, 0.4988, 0.9566], ["O", 0.5017, 0.3686, 0.8007], ["Tm", 0.2214, 0.6774, 0.8746], ["N", 0.826, 0.2001, 0.9528], ["Al", 0.5808, 0.8148, 0.8854], ["O", 0.4955, 0.0159, 0.6613], ["Tm", 0.7851, 0.8823, 0.8184], ["O", 0.8314, 0.7085, 0.9066], ["O", 0.9788, 0.9672, 0.6612], ["O", 0.9926, 0.4651, 0.6608], ["Tm", 0.9285, 0.7033, 0.8668], ["Tm", 0.0874, 0.9575, 0.8073], ["O", 0.8297, 0.6851, 0.9624], ["O", 0.0804, 0.351, 0.817], ["Tm", 0.0372, 0.3586, 0.9282], ["Tm", 0.3778, 0.4957, 0.9285], ["Tm", 0.7935, 0.34, 0.8693], ["O", 0.5142, 0.0172, 0.9542], ["O", 0.6383, 0.8474, 0.9619], ["Tm", 0.0493, 0.54, 0.8119], ["Tm", 0.6112, 0.009, 0.7608], ["O", 0.5552, 0.6597, 0.9053], ["N", 0.1296, 0.7919, 0.8965], ["N", 0.3992, 0.9379, 0.7816], ["O", 0.8226, 0.6581, 0.6614], ["O", 0.2643, 0.1314, 0.7849], ["O", 0.3305, 0.1784, 0.6616], ["O", 0.5344, 0.5817, 0.7236], ["O", 0.1686, 0.2941, 0.7594], ["Tm", 0.6427, 0.6676, 0.681], ["O", 0.2783, 0.9734, 0.8339], ["Tm", 0.3201, 0.8965, 0.9261], ["Tm", 0.8209, 0.4816, 0.6803], ["O", 0.8375, 0.3465, 0.8218], ["Tm", 0.174, 0.6336, 0.6885], ["Al", 0.6774, 0.0546, 0.9324], ["O", 0.861, 0.1712, 0.66], ["Tm", 0.494, 0.8672, 0.6904], ["N", 0.3179, 0.7399, 0.7268], ["Al", 0.2633, 0.8403, 0.8088], ["Tm", 0.4966, 0.1805, 0.6875], ["Tm", 0.7233, 0.4501, 0.804], ["Al", 0.3224, 0.8934, 0.7425], ["O", 0.7293, 0.5157, 0.8501], ["O", 0.9192, 0.5003, 0.7731], ["O", 0.6255, 0.2581, 0.7727], ["Tm", 0.673, 0.5334, 0.9324], ["O", 0.638, 0.1574, 0.9046], ["Tm", 0.7914, 0.847, 0.9366], ["N", 0.1888, 0.3404, 0.9556], ["O", 0.4751, 0.3861, 0.9074], ["Tm", 0.993, 0.6801, 0.9352], ["Tm", 0.0173, 0.8329, 0.6882], ["Al", 0.8946, 0.231, 0.8091], ["Tm", 0.4514, 0.1443, 0.8061], ["O", 0.8179, 0.4508, 0.912], ["O", 0.9758, 0.9876, 0.9605], ["Tm", 0.1999, 0.114, 0.7407], ["O", 0.1102, 0.1544, 0.8973], ["N", 0.3652, 0.6715, 0.6658], ["Tm", 0.1623, 0.3412, 0.8615], ["O", 0.84, 0.0846, 0.8316], ["O", 0.1637, 0.9036, 0.7332], ["O", 0.7317, 0.5897, 0.7678], ["O", 0.3316, 0.1395, 0.9599], ["O", 0.5183, 0.5315, 0.9622], ["Al", 0.5051, 0.0499, 0.8772], ["Tm", 0.8476, 0.014, 0.6905], ["Tm", 0.9013, 0.0603, 0.8753], ["O", 0.8972, 0.2488, 0.7131], ["O", 0.6673, 0.918, 0.7239], ["O", 0.8297, 0.1762, 0.7731], ["Tm", 0.2847, 0.3367, 0.8008]]}, "definitions": "The barrier for holes is the channel's valence edge less the insulator's, and that for electrons is the insulator's conduction edge less the channel's. By our own rule, the glass's valence edge passes over one filled level for every 20 anions, which in oxides usually puts it 0.2 to 0.7 eV under the highest, and with nitrogen can put it further. Its conduction edge passes over up to as many empty levels that are spread over fewer than ten atoms.", "run_times": ["r²SCAN and HSE06 on the channel's crystal in our DFT code (4 atoms): 11 s on 16 vCPUs (Intel Xeon).", "melt, quench and vibrations of the glass with PET-MAD, 6 runs (104 atoms): 1,090 to 2,278 s each on 4 vCPUs (AMD EPYC, Intel Xeon).", "r²SCAN relaxation of the glass in our DFT code, 6 runs (104 atoms): 208 to 635 s each on 16 vCPUs (Intel Xeon).", "levels of the glass in our DFT code, once with HSE06 and twice with dielectric-dependent PBE0, 6 runs (104 atoms): 321 to 782 s each on 16 vCPUs (Intel Xeon).", "melt and quench of the insulator on the channel with PET-MAD, 10 runs (285 atoms): 879 to 3,126 s each on 16 vCPUs (AMD EPYC, Intel Xeon).", "r²SCAN relaxation of the stack in our DFT code, 10 runs (375 atoms): 431 to 1,145 s each on 16 vCPUs (Intel Xeon)."]}